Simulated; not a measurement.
{"material": "ZrO2 with Mg on 6.25% of the cation sites and W on 6.25% of the cation sites, stress-free", "series": ["Fluorite oxides with 2 Mg on cation sites and 2 W on cation sites, in a cell of 32 formula units, stress-free: the host changes", "ZrO2 with n Mg on cation sites and n W on cation sites, in a cell of 32 formula units, stress-free: the number n changes", "ZrO2 with 2 X on cation sites and 2 W on cation sites, in a cell of 32 formula units, stress-free: the element X changes"], "method": "Plane-wave PAW DFT in our DFT code, with static nuclei, in a neutral periodic cell of 32 formula units, Zr28Mg2W2O64. Structures were searched with the learned potential PET-MAD, which also proposed the steps, and relaxed on r²SCAN+rVV10's forces at the k-point (¼, ¼, ¼). Values in r²SCAN, PBEsol and LDA are each relaxed again in that functional, on its own lattice, and HSE06's are single points on the r²SCAN+rVV10 structures. Energies, gaps and charges are taken on four k-points that include Γ, after a search for lower electronic states, which also tries spin in the main method, and in the others if the gap is narrow. A gap is between the last filled and the first empty level there, a defect's included. The smooth cutoff is centred at 570 eV, or 510 eV in HSE06. The cell's edges are free and its angles held. The polar phase's long axis is a, its polar and spacer layers alternate along b, and its polar axis is c. Space groups are those of the pure oxides. The starting state was tested for a plateau by relaxing its atoms further, towards 0.001 eV/Å, and then its cell if they moved, and any fall of over 0.5 meV per formula unit was kept. The reversed states and any minimum on a route weren't tested so. The cations are in one fixed quasi-random arrangement. Coordinations are Hoppe's effective ones, with their weighted bond lengths. The dopants' and vacancies' sites aren't searched again in the reversed state, so it can differ in energy. Uniform reversal is a climbing elastic band on which the rows of anions along c are held in step, as is the ions' net shift along a and b. The atoms are otherwise free. A barrier is its top over the starting state. That top wasn't tested for a second unstable direction, so a lower way may lie beside it. The polarisation is half the charge that a reversal moves along c, by Berry phases. Those phases, and the images' and the reversed state's energies, are at (¼, ¼, ¼). The steepest slope is the field along c at which the band's own path would run downhill throughout. Nothing is relaxed in a field, so it only estimates the intrinsic coercive field. Real films switch by nuclei and moving walls, at lower fields. The free path holds no atoms, and its barrier depends on the cell's size. It was searched with PET-MAD, on which its way between the saddles rests. The other methods have only the saddle that is highest in the main one.", "known_errors": ["The checks against measurements give mean differences, for r²SCAN+rVV10 unless another method is named. Our marks were set beforehand. A value's is in brackets, and changes between compositions or stresses have to be within 50% of their size, with 80% going the right way.", "The polarisation by the tetragonal route, against spontaneous ones inferred from Y-doped HfO2 films: 12% off on 3 values (mark 20%). This met our marks.", "That polarisation, against √3 times the remanent one of (111) HfO2 films with Ce, Y or Zr: 2.1 times as large on 5 values (mark 20%); the changes are 46% off; 2 of 2 go the right way. This missed our marks. A remanent value counts only the part of a film that is polar and switches.", "The steepest slope of a uniform reversal's energy against its polarisation, on the route where it's least, against the coercive fields along c of (111) HfO2 films with Ce, Y or Zr: 7.7 times as large on 5 values (mark 50%). This missed our marks. Films switch by nuclei and moving walls.", "Barriers have no measured values. Other dopants weren't checked, nor the effects of vacancies or strain.", "VASP's r²SCAN+rVV10 differs by 4% on 22 barriers (of 74 meV per formula unit on average).", "In undoped crystals, on 24 barriers (of 106 meV per formula unit on average), the differences from the RPA are 5% for r²SCAN+rVV10, 7% for r²SCAN, 5% for PBEsol, 9% for LDA and 12% for HSE06.", "The free path is searched twice, the second time harder, and the lower sound one is kept. ", "Our DFT code warns that the Berry phases' mesh is coarse, but 2×2×4 k-points changed 15 polarisations by 0.3% at most.", "Another quasi-random arrangement of the dopants changed 48 uniform barriers by 11% on average, and 37 meV per formula unit at most."], "doubts": ["Some of these results are doubtful; see the notes after them."], "starting_state": {"r²SCAN+rVV10": {"a_b_c_A": [5.26, 5.035, 5.068], "volume_per_cation_site_A3": 33.56, "by_element": {"Mg": {"coordination": 6.1, "bond_A": 2.142, "bader_charge_e": 1.77}, "Zr": {"coordination": 6.6, "bond_A": 2.139, "bader_charge_e": 2.69}, "W": {"coordination": 6.3, "bond_A": 1.966, "bader_charge_e": 3.14}, "O": {"coordination": 3.3, "bond_A": 2.12, "bader_charge_e": -1.33}}, "mean_anion_shifts_from_fluorite_A": {"tetragonal_along_a": 0.363, "polar_along_c": 0.274, "antipolar_along_c": 0.278}}, "gap_eV": {"r²SCAN+rVV10": 2.98, "HSE06": 4.03}}, "uniform_reversal": {"by the tetragonal structure": {"motion": "The threefold oxygens go back through their fluorite sites, and the same layers end polar.", "barrier_meV_per_formula_unit": {"r²SCAN+rVV10": 31.1, "r²SCAN": 29.6, "PBEsol": 31.5, "LDA": 30.6, "HSE06": 28.0}, "polarisation_uC_per_cm2": {"r²SCAN+rVV10": 52.7, "r²SCAN": 49.8, "PBEsol": 53.4, "LDA": 55.9}, "steepest_slope_as_a_field_there_and_back_MV_per_cm": {"r²SCAN+rVV10": [7.9, 8.0], "r²SCAN": [6.4, 5.4], "PBEsol": [8.0, 8.4], "LDA": [9.0, 9.6]}, "reversed_state's_energy_meV_per_formula_unit": {"r²SCAN+rVV10": -2.2, "r²SCAN": -1.8, "PBEsol": -2.1, "LDA": -2.3}, "r²SCAN+rVV10": {"band": "It began as a straight one by the undistorted tetragonal structure, since a band by way of the relaxed tetragonal minimum was higher.", "anions'_mean_travel_against_the_cations_A": 0.553, "effective_charge_of_an_anion_over_that_travel_e": -2.0, "images": {"charge_switched_uC_per_cm2": [0.0, 7.4, 15.1, 24.6, 35.8, 43.1, 50.8, 56.8, 72.7, 81.9, 90.1, 97.7, 105.4], "energy_meV_per_formula_unit": [0.0, 5.3, 17.7, 28.7, 31.1, 30.6, 27.6, 25.6, 29.0, 25.5, 15.4, 3.3, -2.2], "largest_force_left_eV_per_A": 0.07}}, "top": {"r²SCAN+rVV10": {"a_b_c_A": [5.244, 5.076, 5.07], "volume_per_cation_site_A3": 33.74, "by_element": {"Mg": {"coordination": 5.4, "bond_A": 2.119, "bader_charge_e": 1.78}, "Zr": {"coordination": 6.3, "bond_A": 2.132, "bader_charge_e": 2.69}, "W": {"coordination": 5.1, "bond_A": 1.903, "bader_charge_e": 3.13}, "O": {"coordination": 3.0, "bond_A": 2.106, "bader_charge_e": -1.33}}, "mean_anion_shifts_from_fluorite_A": {"tetragonal_along_a": 0.317, "polar_along_c": 0.081, "antipolar_along_c": 0.076}}, "gap_eV": {"r²SCAN+rVV10": 3.22, "HSE06": 4.29}}}, "with the layers changing roles": {"motion": "The spacer layers turn polar as the polar ones turn into spacers. Halfway is the Pbcn structure, or the tetragonal one where the antipolar shift vanishes.", "barrier_meV_per_formula_unit": {"r²SCAN+rVV10": 71.7, "r²SCAN": 44.2, "PBEsol": 73.4, "HSE06": 31.9}, "HSE06_along_the_band": {"about": "The r²SCAN+rVV10 top is image 6, where the start is 0. HSE06 was run on each inner image whose r²SCAN+rVV10 energy over the start is positive and exceeds 80% of HSE06's at that top, and its highest counts as its top. Its own path wasn't relaxed.", "energy_by_image_meV_per_formula_unit": {"1": 2.8, "2": 16.4, "3": 26.5, "4": 24.5, "5": 13.5, "6": 6.1, "7": 13.2, "8": 18.8, "9": 31.9, "10": 23.7, "11": 8.0}}, "another_way": "In r²SCAN+rVV10 this band keeps an antipolar shift halfway, as the Pbcn structure does. A second band to the same state, begun by the tetragonal structure, has a barrier of 39.0 meV per formula unit. So this route's other values aren't for the lowest way to that state.", "polarisation_uC_per_cm2": {"r²SCAN+rVV10": 52.5, "r²SCAN": 49.2, "PBEsol": 53.2, "LDA": 55.9}, "steepest_slope_as_a_field_there_and_back_MV_per_cm": {"r²SCAN+rVV10": [11.2, 9.5], "r²SCAN": [7.7, 7.1], "PBEsol": [11.4, 9.3]}, "reversed_state's_energy_meV_per_formula_unit": {"r²SCAN+rVV10": 4.6, "r²SCAN": 4.7, "PBEsol": 4.2, "LDA": 4.5}, "no_field": "In LDA the band takes another way, or is too irregular for one.", "antipolar_shift_near_halfway_A": {"r²SCAN+rVV10": 0.34, "r²SCAN": 0.35, "PBEsol": 0.34, "LDA": 0.0}, "r²SCAN+rVV10": {"anions'_mean_travel_against_the_cations_A": 0.552, "effective_charge_of_an_anion_over_that_travel_e": -1.99, "images": {"charge_switched_uC_per_cm2": [0.0, 10.6, 21.8, 32.7, 42.0, 49.6, 50.4, 52.9, 50.9, 64.4, 81.1, 94.7, 105.1], "energy_meV_per_formula_unit": [0.0, 10.0, 33.7, 57.5, 69.8, 71.2, 71.8, 71.4, 71.3, 64.9, 40.4, 14.3, 4.6], "largest_force_left_eV_per_A": 0.04}}, "top": {"r²SCAN+rVV10": {"a_b_c_A": [5.688, 4.949, 5.197], "volume_per_cation_site_A3": 36.58, "by_element": {"Mg": {"coordination": 5.9, "bond_A": 2.11, "bader_charge_e": 1.77}, "Zr": {"coordination": 5.6, "bond_A": 2.089, "bader_charge_e": 2.69}, "W": {"coordination": 5.5, "bond_A": 1.908, "bader_charge_e": 3.17}, "O": {"coordination": 2.8, "bond_A": 2.069, "bader_charge_e": -1.33}}, "mean_anion_shifts_from_fluorite_A": {"tetragonal_along_a": 0.577, "polar_along_c": 0.01, "antipolar_along_c": 0.374}}, "gap_eV": {"r²SCAN+rVV10": 3.4, "HSE06": 4.44}}}, "across the cation planes": {"motion": "The threefold oxygens go on through a plane of cations, by the Pbcm structure. That moves charge the opposite way to the other two routes.", "barrier_meV_per_formula_unit": {"r²SCAN+rVV10": 116.2, "r²SCAN": 128.1, "PBEsol": 121.5, "LDA": 118.5, "HSE06": 147.6}, "polarisation_uC_per_cm2": {"r²SCAN+rVV10": 68.5, "r²SCAN": 70.7, "PBEsol": 68.3, "LDA": 67.8}, "steepest_slope_as_a_field_there_and_back_MV_per_cm": {"r²SCAN+rVV10": [13.6, 12.9], "r²SCAN": [14.4, 13.5], "PBEsol": [14.4, 13.6], "LDA": [14.4, 13.7]}, "reversed_state's_energy_meV_per_formula_unit": {"r²SCAN+rVV10": 2.2, "r²SCAN": 2.7, "PBEsol": 2.1, "LDA": 1.7}, "r²SCAN+rVV10": {"anions'_mean_travel_against_the_cations_A": 0.717, "effective_charge_of_an_anion_over_that_travel_e": -2.0, "images": {"charge_switched_uC_per_cm2": [0.0, 9.1, 19.5, 32.3, 48.7, 68.1, 87.1, 104.1, 117.0, 127.7, 136.9], "energy_meV_per_formula_unit": [0.0, 8.2, 32.7, 68.5, 101.7, 116.3, 101.6, 68.5, 34.4, 10.3, 2.2], "largest_force_left_eV_per_A": 0.04}}, "top": {"r²SCAN+rVV10": {"a_b_c_A": [5.266, 4.979, 5.0], "volume_per_cation_site_A3": 32.78, "by_element": {"Mg": {"coordination": 5.7, "bond_A": 2.116, "bader_charge_e": 1.77}, "Zr": {"coordination": 6.2, "bond_A": 2.13, "bader_charge_e": 2.67}, "W": {"coordination": 5.7, "bond_A": 1.923, "bader_charge_e": 3.11}, "O": {"coordination": 3.0, "bond_A": 2.096, "bader_charge_e": -1.32}}, "mean_anion_shifts_from_fluorite_A": {"tetragonal_along_a": 0.366, "polar_along_c": 0.62, "antipolar_along_c": 0.621}}, "gap_eV": {"r²SCAN+rVV10": 2.9, "HSE06": 3.94}}}}, "easiest_uniform_route": {"r²SCAN+rVV10": "by the tetragonal structure", "r²SCAN": "by the tetragonal structure", "PBEsol": "by the tetragonal structure", "HSE06": "by the tetragonal structure", "note": "r²SCAN+rVV10 counts the second band with the layers changing roles. The other methods have only the first bands."}, "lowest_free_path_found": {"search": "PET-MAD relaxed 14 paths, towards 3 reversed states. The one that was kept, by its r²SCAN+rVV10 top, began as the route by the tetragonal structure, taken as a moving front. It has 6 high summits in PET-MAD, of which r²SCAN+rVV10 refined 1. No path began from the second, lower band with the layers changing roles, which might have led to a lower one.", "barrier_meV_per_formula_unit": {"r²SCAN+rVV10": 19.7, "r²SCAN": 11.9, "PBEsol": 21.9, "LDA": 22.6, "HSE06": 8.5}, "r²SCAN+rVV10": {"barrier_eV_per_cell": 0.63, "barrier_over_the_lowest_uniform_one": 0.63, "rows_of_oxygen_at_the_top": {"under a fifth of the way": 0, "on their way": 7, "over four fifths of the way": 1}}, "top": {"r²SCAN+rVV10": {"a_b_c_A": [5.302, 5.069, 5.08], "volume_per_cation_site_A3": 34.14, "by_element": {"Mg": {"coordination": 5.3, "bond_A": 2.115, "bader_charge_e": 1.77}, "Zr": {"coordination": 6.1, "bond_A": 2.124, "bader_charge_e": 2.69}, "W": {"coordination": 5.4, "bond_A": 1.896, "bader_charge_e": 3.15}, "O": {"coordination": 3.0, "bond_A": 2.096, "bader_charge_e": -1.33}}, "mean_anion_shifts_from_fluorite_A": {"tetragonal_along_a": 0.362, "polar_along_c": -0.117, "antipolar_along_c": -0.156}}, "gap_eV": {"r²SCAN+rVV10": 3.37, "HSE06": 4.42}}}, "changes": {"from": "ZrO2, stress-free", "the barrier to uniform reversal by the tetragonal structure, in meV per formula unit": {"r²SCAN+rVV10": -11.1, "r²SCAN": -11.2, "PBEsol": -10.0, "LDA": -8.4, "HSE06": -13.1, "methods_agree_on_the_sign": "yes"}, "the barrier to uniform reversal with the layers changing roles, in meV per formula unit": {"r²SCAN+rVV10": -37.4, "r²SCAN": -35.0, "PBEsol": -34.6, "HSE06": -27.6, "methods_agree_on_the_sign": "yes among these, but there is no value in LDA", "note": "The other case's record lists a doubt on this."}, "the barrier to uniform reversal across the cation planes, in meV per formula unit": {"r²SCAN+rVV10": -12.9, "r²SCAN": -14.3, "PBEsol": -13.3, "LDA": -12.2, "HSE06": -16.2, "methods_agree_on_the_sign": "yes"}, "the barrier on the lowest free path found, in meV per formula unit": {"r²SCAN+rVV10": -22.5, "r²SCAN": -28.9, "PBEsol": -19.7, "LDA": -15.7, "HSE06": -32.4, "methods_agree_on_the_sign": "yes"}, "the polarisation that reverses by the tetragonal structure, in μC/cm²": {"r²SCAN+rVV10": -1.0, "r²SCAN": -1.9, "PBEsol": -1.1, "LDA": -0.5, "methods_agree_on_the_sign": "yes"}, "the polarisation that reverses across the cation planes, in μC/cm²": {"r²SCAN+rVV10": 2.0, "r²SCAN": 2.9, "PBEsol": 2.1, "LDA": 1.7, "methods_agree_on_the_sign": "yes"}}, "r²SCAN+rVV10_structure_at_the_top_by_the_tetragonal_structure": {"cell_A": [[10.488, 0.0, 0.0], [0.0, 10.151, 0.0], [0.0, 0.0, 10.14]], "fractional_positions": {"Mg": "0.0066 0.0062 0.0133; 0.5196 0.4835 0.5114", "Zr": "0.0052 0.0055 0.5134; 0.9855 0.2451 0.2571; 0.0023 0.2481 0.7711; 0.9962 0.5071 0.0102; 0.0014 0.5010 0.5195; 0.9951 0.7591 0.2596; 0.9923 0.7585 0.7761; 0.2351 0.0136 0.2519; 0.2428 0.9938 0.7609; 0.2585 0.2379 0.9991; 0.2591 0.2436 0.5105; 0.2457 0.4911 0.7622; 0.2636 0.7556 0.0111; 0.2447 0.7453 0.5054; 0.5051 0.0050 0.0169; 0.5048 0.9965 0.5054; 0.5028 0.2494 0.2766; 0.4970 0.2430 0.7539; 0.5005 0.5075 0.0129; 0.5090 0.7441 0.2695; 0.7484 0.0052 0.2620; 0.7558 0.0062 0.7731; 0.7504 0.2492 0.0120; 0.7580 0.2501 0.5214; 0.7412 0.5020 0.2651; 0.7485 0.5011 0.7632; 0.7540 0.7613 0.0165; 0.7576 0.7424 0.5128", "W": "0.2282 0.5054 0.2617; 0.4878 0.7341 0.7494", "O": "0.1460 0.1576 0.1443; 0.1033 0.1377 0.3889; 0.1525 0.1179 0.6342; 0.1137 0.1277 0.8872; 0.0761 0.4121 0.1710; 0.1680 0.3933 0.3923; 0.1003 0.3694 0.6402; 0.1498 0.3799 0.9017; 0.1602 0.6371 0.1491; 0.0956 0.6304 0.3869; 0.1575 0.6141 0.6328; 0.0990 0.6291 0.8917; 0.0963 0.8932 0.1557; 0.1596 0.8904 0.4039; 0.0918 0.8752 0.6486; 0.1591 0.8749 0.8972; 0.3955 0.1482 0.1353; 0.3568 0.1025 0.3910; 0.3991 0.1050 0.6394; 0.3582 0.1035 0.8896; 0.3205 0.4048 0.1490; 0.4094 0.3508 0.4119; 0.3419 0.3506 0.6595; 0.4066 0.3608 0.9025; 0.4076 0.6458 0.1313; 0.3326 0.6036 0.3727; 0.4138 0.6057 0.6462; 0.3482 0.6150 0.8875; 0.3480 0.8989 0.1305; 0.4081 0.8435 0.4117; 0.3349 0.8357 0.6646; 0.4216 0.8501 0.8900; 0.6446 0.1281 0.1391; 0.6058 0.1198 0.3884; 0.6489 0.1133 0.6362; 0.6032 0.1460 0.8932; 0.5770 0.3885 0.1555; 0.6619 0.3668 0.3927; 0.6076 0.3706 0.6522; 0.6584 0.4071 0.9144; 0.6526 0.6265 0.1313; 0.6026 0.6193 0.3888; 0.6502 0.6364 0.6498; 0.5858 0.6523 0.8822; 0.5964 0.8811 0.1532; 0.6558 0.8772 0.4036; 0.5730 0.8652 0.6621; 0.6606 0.9056 0.9140; 0.8914 0.1188 0.1359; 0.8541 0.1194 0.3907; 0.9040 0.1271 0.6395; 0.8532 0.1389 0.8816; 0.8363 0.3665 0.1533; 0.9126 0.3620 0.4079; 0.8531 0.3761 0.6506; 0.9025 0.3759 0.8988; 0.9022 0.6276 0.1369; 0.8508 0.6158 0.3900; 0.9029 0.6273 0.6398; 0.8450 0.6306 0.8885; 0.8417 0.8633 0.1601; 0.9083 0.8660 0.4040; 0.8362 0.8727 0.6490; 0.9027 0.8808 0.8997"}}, "notes_on_the_results": {"doubts": ["In LDA the band with the layers changing roles settled on another way than in r²SCAN+rVV10, so its top (40.1 meV per formula unit) isn't counted as this route's barrier.", "In r²SCAN+rVV10 the band with the layers changing roles turns sharply at its highest image, which thus wasn't climbing when the band ended. So that barrier is only that image's height, and may be no saddle's.", "On the free path HSE06 has only a point at the r²SCAN+rVV10 top, and is much lower there. Its own top may lie elsewhere on that path and be higher."]}, "run_times": ["tighter r²SCAN+rVV10 relaxations of the phases in our DFT code, 12 runs (96 atoms): 48 to 86 s each on 8 vCPUs (AMD EPYC 9755).", "one route's r²SCAN+rVV10 relaxations and elastic bands in our DFT code, with starts and steps from PET-MAD, 5 runs (96 atoms): 598 to 1,021 s each on 8 vCPUs (AMD EPYC 9755).", "a search for paths with PET-MAD, and its r²SCAN+rVV10 saddles in our DFT code, 2 runs (96 atoms): 1,273 to 3,059 s each on 16 vCPUs (AMD EPYC 9755, Intel Xeon 6975P-C).", "r²SCAN+rVV10 single points in our DFT code, with a search for lower electronic states and Bader charges (96 atoms): 1,382 s on 8 vCPUs (AMD EPYC 9755).", "the phases, bands and saddle relaxed again in r²SCAN, in our DFT code, with steps from PET-MAD (96 atoms): 1,767 s on 8 vCPUs (AMD EPYC 9755).", "tighter r²SCAN relaxations of the phases in our DFT code (96 atoms): 194 s on 8 vCPUs (AMD EPYC 9755).", "r²SCAN single points in our DFT code, with a search for lower electronic states (96 atoms): 791 s on 8 vCPUs (AMD EPYC 9755).", "the phases, bands and saddle relaxed again in PBEsol, in our DFT code, with steps from PET-MAD (96 atoms): 1,013 s on 8 vCPUs (AMD EPYC 9755).", "tighter PBEsol relaxations of the phases in our DFT code (96 atoms): 144 s on 8 vCPUs (AMD EPYC 9755).", "PBEsol single points in our DFT code, with a search for lower electronic states (96 atoms): 151 s on 8 vCPUs (AMD EPYC 9755).", "the phases, bands and saddle relaxed again in LDA, in our DFT code, with steps from PET-MAD (96 atoms): 3,000 s on 8 vCPUs (AMD EPYC 9755).", "tighter LDA relaxations of the phases in our DFT code (96 atoms): 160 s on 8 vCPUs (AMD EPYC 9755).", "LDA single points in our DFT code, with a search for lower electronic states (96 atoms): 145 s on 8 vCPUs (AMD EPYC 9755).", "HSE06 single points in our DFT code, with a search for lower electronic states, 2 runs (96 atoms): 55 to 90 s each on one H100.", "r²SCAN+rVV10 single points in our DFT code, with a search for lower electronic states and Berry phases (96 atoms): 1,784 s on 8 vCPUs (AMD EPYC 9755).", "r²SCAN single points in our DFT code, with a search for lower electronic states and Berry phases (96 atoms): 2,194 s on 8 vCPUs (AMD EPYC 9755).", "PBEsol single points in our DFT code, with a search for lower electronic states and Berry phases (96 atoms): 421 s on 8 vCPUs (AMD EPYC 9755).", "LDA single points in our DFT code, with a search for lower electronic states and Berry phases (96 atoms): 600 s on 8 vCPUs (AMD EPYC 9755).", "r²SCAN+rVV10 single points in our DFT code, with a search for lower electronic states, 3 runs (96 atoms): 176 to 235 s each on 8 vCPUs (AMD EPYC 9755)."]}